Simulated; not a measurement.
{"formula": "Mo0.25Mn0.75O2", "space_group": "P4_2/mnm", "property": "random alloy", "of": {"alloy": "Mo1-xMnxO2", "x": 0.75}, "method": {"name": "r²SCAN+U (U = 1.7 eV on Mn and 2.7 eV on Mo) on a special quasirandom cell of 60 atoms, at 0 K and without the entropy of mixing", "program": "The DFT code, and icet 4.0 for the arrangement", "known_error": "We have no test on such alloys, and in our tests on eight alloys of two metals, the mixing energy missed the measured or fitted one by 17 meV per atom on average, and by 48 in Cu–Au."}, "notes": ["r²SCAN+U can choose the wrong magnetic order for an end member, or give one to a crystal that really has none.", "The distances are means over each shared site's 6 nearest atoms.", "The formation energy is relative to Mn's fitted energy, Mo's fitted energy and O₂'s fitted energy."], "caution": "Some of these results are doubtful; see the notes after them.", "values": {"mixing_energy_meV_per_atom": -17.0, "interaction_parameter_eV_per_shared_site": -0.272, "formation_energy_eV_per_atom": -1.907, "net_spin_moment_μB_per_atom": 0.92, "mean_sizes_of_spin_moments_in_atomic_spheres_μB": {"Mn": 3.0, "Mo": 0.58, "O": 0.06}, "density_g_per_cm3": 5.33, "volume_Å3_per_atom": 10.09, "volume_above_vegards_law_percent": 3.1, "mean_nearest_neighbour_distances_Å": {"Mo–O": 1.96, "Mn–O": 1.94}}, "structure": {"cell": {"a": 4.495, "c": 2.995}, "sites": [[{"Mo": 0.25, "Mn": 0.75}, "2a", 0, 0, 0], ["O", "4f", 0.304, 0.304, 0]], "relaxed_in": "r²SCAN+U", "starting_structure": "one between the relaxed MoO2 and MnO2, both begun in the structure of MoO2, which is a calculated one from the Materials Project"}, "ground_state": {"method": "r²SCAN+U", "program": "dft", "energy_above_hull_meV_per_atom": 44}, "notes_on_the_results": {"notes": ["The cell has no gap in r²SCAN+U, so HSE06 wasn't run.", "Among measured and predicted phases the hull is of MnO2 (P4_2/mnm) and MnMoO4 (P2/c), and lies 61 meV per atom below the end members in this structure, from which the mixing energy is taken.", "The mixing energy takes the end members on the cell's own k-points, and would be −17.1 meV per atom with them on their usual meshes. In our tests on small cells of metals, the k-points left errors of up to 4 meV per atom in the mixing energy.", "The cell's spins were started in the ferromagnetic order that was found for MoO2, with its ions' orbitals filled as in the end members. Another cell, which was started in MnO2's order, gave a mixing energy of 3.8 meV per atom, at x = 0.75. No other start was tried, so a lower state may exist, and a real alloy's spins may be disordered. The mixing energy is taken from each end member's own lowest state, which for MnO2 is antiferromagnetic.", "The cell comes out as a metal with its U, which suits insulators: a U favours moments, and an order of charges or orbitals that would open a gap can be missed.", "The structure is the supercell's average, in MoO2's symmetry, and the atoms lie up to 0.15 Å from its sites. A learned potential took the relaxation's first steps, and DFT finished it.", "The MnMoO₄ on the hull lies 17 meV per atom below a measured form, which is in space group C2/m (COD 1527061)."]}, "run_times": {"this_property": ["r²SCAN+U single point, 32 runs: from 3 s (6 atoms, 72 k-points, spin-polarised, light settings) to 52 s (24 atoms, 324 k-points, spin-polarised) on 4 vCPUs, summing to 6.0 min.", "r²SCAN+U single point, 4 runs (spin-polarised): from 5 s (6 atoms, 1,296 k-points) to 19 s (24 atoms, 324 k-points) on 16 vCPUs (AMD EPYC), summing to 38 s.", "r²SCAN+U search for the lowest filling of the orbitals, 4 runs (6 atoms, 54 k-points, spin-polarised, light settings): 5 s to 1.7 min each on 4 vCPUs (Intel Xeon), summing to 2.2 min.", "r²SCAN+U relaxation, 3 runs (6 atoms, spin-polarised): from 12 s (512 k-points, 3 steps) to 19 s (192 k-points, 5 steps) on 4 vCPUs, summing to 50 s.", "r²SCAN+U relaxation, 4 runs (spin-polarised): from 8 s (12 atoms, 175 k-points, 7 steps) to 18 s (24 atoms, 128 k-points, 7 steps) on 16 vCPUs (AMD EPYC), summing to 48 s.", "r²SCAN+U single point with band energies, 2 runs (6 atoms, 1,296 k-points, spin-polarised): 13 s (bands at 15 k-points) and 33 s (bands at 282 k-points) on 4 vCPUs.", "The learned potential PET-OMat, first guess at the structure, which DFT may not use (6 atoms): 8 s on 4 vCPUs (Intel Xeon).", "r²SCAN+U single point, 26 runs: from 6 s (6 atoms, 448 k-points, light settings) to 1.9 min (6 atoms, 1,800 k-points, spin-polarised) on 4 vCPUs, summing to 7.4 min.", "r²SCAN+U single point, 6 runs (spin-polarised): from 7 s (12 atoms, 256 k-points, light settings) to 8.3 min (60 atoms, 180 k-points) on 16 vCPUs (AMD EPYC), summing to 16 min.", "r²SCAN+U relaxation, 3 runs (spin-polarised): from 11 s (6 atoms, 320 k-points, 5 steps) to 21 s (12 atoms, 5×5×5 k-mesh, 6 steps) on 4 vCPUs, summing to 53 s.", "r²SCAN+U relaxation, 3 runs (spin-polarised): from 16 s (24 atoms, 105 k-points, 5 steps) to 8.5 min (60 atoms, 80 k-points, 7 steps) on 16 vCPUs (AMD EPYC), summing to 14 min.", "r²SCAN+U single point with band energies (6 atoms, 1,024 k-points, bands at 347 k-points, spin-polarised): 8 s on 16 vCPUs (AMD EPYC).", "r²SCAN+U single point with band energies (6 atoms, 1,024 k-points, bands at 17 k-points, spin-polarised): 18 s on 4 vCPUs (Intel Xeon).", "The learned potential PET-OMat, relaxations of the shaken end members, with the choice of their supercell (60 atoms): 32 s on 4 vCPUs (Intel Xeon).", "icet and the learned potential PET-OMat, search for a special quasirandom structure, and its relaxation to start DFT from (60 atoms): 25 s on 4 vCPUs (Intel Xeon).", "r²SCAN+U relaxation, unconverged, 2 runs (60 atoms, 80 k-points, spin-polarised, 6 steps): 11 min each on 16 vCPUs (AMD EPYC).", "Together these used 16 vCPU-hours.", "Its runs, timed or not, include those on its pure end members."]}}